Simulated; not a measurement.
{"formula": "Rb3KF4", "space_group": "Pm-3m", "property": "relaxed structure and formation energy", "method": {"name": "r²SCAN", "program": "dft", "known_error": "On oxides and halides in our tests, it missed measured formation enthalpies by 0.07 eV per atom and volumes by 1% on average. Its competing phases and elements may have used any of our builds. Put on one zero, their energies agreed within 0.13 meV per atom in nine of ten, but about one magnetic run in fifty ended in another state."}, "notes": ["A learned potential took the relaxation's first steps, and DFT finished it. No distortion of lower symmetry was looked for, except any that an order of spins or orbitals brings, so the crystal may be unstable against one.", "The hull is built from a list of measured and predicted phases of these elements, in the same method. Most of those were relaxed by a learned potential and then loosely by DFT, which in a few left the potential's cell as it was.", "A label such as F1 counts that element's sites, in the structure's order.", "The formation energy is relative to bcc Rb, bcc K and F₂ molecules.", "The gap of a halide in r²SCAN is typically 25 to 35% too narrow, by our tests."], "values": {"formation_energy_eV_per_atom": -2.874, "energy_above_hull_meV_per_atom": 11, "cohesive_energy_eV_per_atom": 3.7, "band_gap_eV": 6.37, "gap_is_direct": true, "least_direct_gap_eV": 6.37, "density_g_per_cm3": 3.57, "volume_Å3_per_atom": 21.59, "magnetic_order": "none", "dimensions_of_bonding": 3, "is_polar": false, "nearest_neighbours_Å": {"K–F": 2.78, "Rb–F": 2.78}, "neighbours": {"Rb": "6 F at 2.78 Å [RbF₆ octahedron]", "K": "6 F at 2.78 Å [KF₆ octahedron]", "F1": "6 Rb at 2.78 Å", "F2": "4 Rb at 2.78 Å and 2 K at 2.78 Å"}, "shortest_distances_of_other_pairs_Å": {"Rb–Rb": 3.94, "Rb–K": 3.94}, "lowest_mixture_of_other_formulas": [{"formula": "RbF", "space_group": "Fm-3m", "share_of_atoms": 0.75, "formation_energy_eV_per_atom": -2.87, "structure_is_from": "the Materials Project"}, {"formula": "KF", "space_group": "Fm-3m", "share_of_atoms": 0.25, "formation_energy_eV_per_atom": -2.929, "structure_is_from": "the Materials Project"}], "energy_above_that_mixture_meV_per_atom": 11}, "structure": {"cell": {"a": 5.569}, "sites": [["Rb", "3c", 0, 0.5, 0.5], ["K", "1a", 0, 0, 0], ["F", "1b", 0.5, 0.5, 0.5], ["F", "3d", 0.5, 0, 0]], "relaxed_in": "r²SCAN", "before_relaxation": {"source": "a calculated one from the Alexandria database", "space_group": "Pm-3m", "cell": {"a": 5.656}, "sites": [["Rb", "3c", 0, 0.5, 0.5], ["K", "1a", 0, 0, 0], ["F", "1b", 0.5, 0.5, 0.5], ["F", "3d", 0.5, 0, 0]]}}, "notes_on_the_results": {"notes": ["Another structure of this formula, one from Alexandria in space group Cmmm, lies 4 meV per atom below the crystal, which counts as a tie, and has nearly the same volume.", "No moments survive from a start with parallel spins.", "The band gap is direct, at Γ."]}, "run_times": {"relaxation_and_ground_state": ["The learned potential PET-MAD, first guess at the structure, which DFT may not use (8 atoms): 10 s on 4 vCPUs (AMD EPYC).", "r²SCAN single point, 2 runs (8 atoms): 5 s (256 k-points) and 7 s (54 k-points, spin-polarised) on 4 vCPUs (Intel Xeon).", "r²SCAN relaxation (8 atoms, 54 k-points, 4 steps): 6 s on 4 vCPUs (Intel Xeon).", "r²SCAN single point with band energies, 2 runs (8 atoms, 54 k-points): 5 s (bands at 2 k-points) and 7 s (bands at 36 k-points) on 4 vCPUs (Intel Xeon).", "Together these used 2.7 vCPU-minutes."]}}